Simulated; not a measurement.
{"formula": "NaInTe2", "space_group": "I4/mcm", "property": "the gap and the moments in a hybrid functional", "method": {"name": "a hybrid functional, starting from the crystal as relaxed in r²SCAN+rVV10", "program": "dft", "settings": {"hybrid": "r2SCANh"}, "run_in": "r²SCANh", "as_run": ["The DFT code calculated the crystal as relaxed in r²SCAN+rVV10, with no atom moved, in r²SCANh, which has 10% exact exchange at every range, with the rest of exchange and correlation from r²SCAN."], "in_general": "Bands and any moments are made self-consistent in the hybrid from the ground state's magnetic order, with atoms held and without spin–orbit coupling. The less a crystal screens, the more exact exchange it needs. In our tests against 125 nonmagnetic solids' measured gaps, HSE06 was mostly nearer where PBE0 gave under 5 eV, which averaged 0.5 too wide. PBE0 was nearer above. Beyond 6.5 eV both fell short. The DFT code gives the levels and the moments, and our own scripts find the band edges among them.", "caveats": ["Spin–orbit coupling, which is left out, may narrow this gap. In our tests on 257 tellurides, pooled over methods from PBE and r²SCAN to hybrids and G₀W₀, it took 0.2 eV off the gap in the median, and up to 0.6."]}, "notes": ["The DFT code calculated the crystal as relaxed in r²SCAN+rVV10, with no atom moved, in r²SCANh, which has 10% exact exchange at every range, with the rest of exchange and correlation from r²SCAN."], "structure": {"cell": {"a": 8.279, "c": 7.198}, "sites": [["Na", "4a", 0, 0, 0.25], ["In", "4b", 0, 0.5, 0.25], ["Te", "8h", 0.1855, 0.6855, 0]], "relaxed_in": "r²SCAN+rVV10", "starting_structure": "a measured one from the Crystallography Open Database"}, "values": {"band_gap_by_r²SCANh_in_eV": 1.45}, "notes_on_the_results": {"notes": ["Band gap (r²SCANh): 1.45 eV, indirect, from a point near k = (0.19, 0.19, 0) to the zone-boundary point k = (1, 0, 0). The least direct gap is 1.62 eV, at the zone-boundary point k = (1, 0, 0). Spin–orbit coupling, which is left out, may narrow this gap. In our tests on 257 tellurides, pooled over methods from PBE and r²SCAN to hybrids and G₀W₀, it took 0.2 eV off the gap in the median, and up to 0.6. r²SCAN+rVV10's own gap is 0.96 eV, and its least direct gap is 1.11 eV. Here k is in the reciprocal axes of the conventional cell."]}, "run_times": {"this_calculation": ["r²SCANh single point (8 atoms, 4×4×4 k-mesh): 15 s on 16 vCPUs (AMD EPYC).", "r²SCANh single point with band energies (8 atoms, 4×4×4 k-mesh, bands at 4 k-points): 23 s on 16 vCPUs (AMD EPYC).", "Together these used 10 vCPU-minutes."]}}